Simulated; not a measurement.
{"material": "amorphous Sr₀.₇Si₀.₃O₁.₃ on 4H-SiC", "family": "amorphous insulators on GaN and silicon carbide", "design": {"channel": "4H-SiC", "host": "Sr", "guest": "Si", "share": 0.3, "nitrogen": 0}, "what": "one periodic stack of amorphous Sr₀.₇Si₀.₃O₁.₃ and 4H-SiC(0001), with two interfaces", "formula": "Sr30C120H24O68Si133", "method": "Quenched from the melt with the learned potential PET-MAD, and partly relaxed in r²SCAN with the channel's inner planes held. The barriers use this stack's line-up, HSE06 edges for the channel, and dielectric-dependent PBE0 edges for the vibrating glass. The channel is two mirrored halves, whose backs are capped with hydrogen and face each other across a gap.", "check_against_measurements": {"summary": "Barriers for holes were compared with 18 photoemission values from three groups, mostly of simple oxides on GaN. A change of insulator within one group's values was 0.63 eV off, against 1.03 eV for predicting no change, but among the metal oxides alone it was hardly better than predicting no change. Barriers for electrons failed the same check (1.6 eV off, no better than no change), and oxynitrides, the interface's own dipole and the other properties are unchecked.", "properties": {"barrier for holes": {"bar": "missed, with an error in a change of 0.63 eV, where 0.5 was allowed and predicting no change gives 1.03", "least_change_taken_as_resolved": "0.65 eV"}}, "failed": {"barrier for electrons": "an error in a change of 1.63 eV, against a bar of 0.50 and 1.60 for predicting no change"}}, "known_limit": "Against 12 measured cases on GaN and SiC, ten of this method's conduction edges were within about 0.8 eV, as often high as low. MgO's was about 3 eV too low, and that of an oxide of Al and Ti 1.5 eV too high. So a change in the barrier for electrons between insulators was no better than predicting none.", "caveats": ["By our own rule, a cell is partly crystallised if its cations' strongest Bragg peak is over half a perfect crystal's. Glassy ones have 0.15 to 0.4 of it, and some lie between.", "The hybrid's gaps of these glasses can miss those of real films by about 2 eV either way. Silica's is 9.9 eV against a measured 8.9 (Afanas'ev and Stesmans, 2000), and MgO's barriers on GaN are 2.3 eV for holes and 0.1 for electrons, against a measured 1.2 and 2.8 (Supardan and colleagues, 2019)."], "quench_ps": 13.8, "partly_crystallised": false, "strongest_bragg_peak_of_the_cations": 0.231, "barriers_ev": {"electrons": 0.725, "holes": 1.902}, "r2scan_gap_at_one_k_point_ev": 1.913, "largest_force_left_ev_angstrom": 0.071, "structure_from_learned_potential": {"lattice_angstrom": [[9.228, 5.328, 0.0], [-9.228, 5.328, 0.0], [0.0, 0.0, 48.457]], "sites_fractional": [["Si", 0.9997, 0.5008, 0.5648], ["Si", 0.1661, 0.8363, 0.5688], ["Si", 0.9862, 0.9937, 0.5672], ["Si", 0.1629, 0.3296, 0.5676], ["Si", 0.3297, 0.6593, 0.5677], ["Si", 0.3333, 0.1675, 0.5679], ["Si", 0.5012, 0.501, 0.5686], ["Si", 0.6651, 0.8338, 0.5571], ["Si", 0.4981, 0.9988, 0.5681], ["Si", 0.666, 0.3353, 0.5631], ["Si", 0.8363, 0.6681, 0.5652], ["Si", 0.8301, 0.1712, 0.5662], ["C", 0.1671, 0.6683, 0.5539], ["C", 0.3334, 0.0, 0.5541], ["C", 0.161, 0.1613, 0.5544], ["C", 0.3331, 0.4967, 0.5537], ["C", 0.4956, 0.8308, 0.5534], ["C", 0.4985, 0.3353, 0.553], ["C", 0.668, 0.6669, 0.5531], ["C", 0.8293, 0.0036, 0.5515], ["C", 0.6622, 0.1653, 0.5526], ["C", 0.8342, 0.5022, 0.5512], ["C", 0.9991, 0.834, 0.5533], ["C", 0.999, 0.334, 0.5528], ["Si", 0.1667, 0.667, 0.5144], ["Si", 0.3333, 0.0003, 0.5148], ["Si", 0.1659, 0.1655, 0.5148], ["Si", 0.3327, 0.4986, 0.5146], ["Si", 0.4981, 0.833, 0.5133], ["Si", 0.4985, 0.3332, 0.5141], ["Si", 0.6667, 0.6655, 0.5131], ["Si", 0.8339, 0.0018, 0.5127], ["Si", 0.6653, 0.1661, 0.5137], ["Si", 0.8341, 0.5007, 0.5129], ["Si", 0.0009, 0.8338, 0.5142], ["Si", 0.0002, 0.3338, 0.5139], ["C", 0.1667, 0.5, 0.5007], ["C", 0.3333, 0.8333, 0.5007], ["C", 0.1667, 1.0, 0.5007], ["C", 0.3333, 0.3333, 0.5007], ["C", 0.5, 0.6667, 0.5007], ["C", 0.5, 0.1667, 0.5007], ["C", 0.6667, 0.5, 0.5007], ["C", 0.8333, 0.8333, 0.5007], ["C", 0.6667, 1.0, 0.5007], ["C", 0.8333, 0.3333, 0.5007], ["C", 0.0, 0.6667, 0.5007], ["C", 0.0, 0.1667, 0.5007], ["Si", 0.1667, 0.5, 0.4616], ["Si", 0.3333, 0.8333, 0.4616], ["Si", 0.1667, 1.0, 0.4616], ["Si", 0.3333, 0.3333, 0.4616], ["Si", 0.5, 0.6667, 0.4616], ["Si", 0.5, 0.1667, 0.4616], ["Si", 0.6667, 0.5, 0.4616], ["Si", 0.8333, 0.8333, 0.4616], ["Si", 0.6667, 1.0, 0.4616], ["Si", 0.8333, 0.3333, 0.4616], ["Si", 0.0, 0.6667, 0.4616], ["Si", 0.0, 0.1667, 0.4616], ["C", 0.1667, 0.6667, 0.4486], ["C", 0.3333, 0.0, 0.4486], ["C", 0.1667, 0.1667, 0.4486], ["C", 0.3333, 0.5, 0.4486], ["C", 0.5, 0.8333, 0.4486], ["C", 0.5, 0.3333, 0.4486], ["C", 0.6667, 0.6667, 0.4486], ["C", 0.8333, 0.0, 0.4486], ["C", 0.6667, 0.1667, 0.4486], ["C", 0.8333, 0.5, 0.4486], ["C", 0.0, 0.8333, 0.4486], ["C", 0.0, 0.3333, 0.4486], ["Si", 0.1667, 0.6667, 0.4096], ["Si", 0.3333, 0.0, 0.4096], ["Si", 0.1667, 0.1667, 0.4096], ["Si", 0.3333, 0.5, 0.4096], ["Si", 0.5, 0.8333, 0.4096], ["Si", 0.5, 0.3333, 0.4096], ["Si", 0.6667, 0.6667, 0.4096], ["Si", 0.8333, 0.0, 0.4096], ["Si", 0.6667, 0.1667, 0.4096], ["Si", 0.8333, 0.5, 0.4096], ["Si", 0.0, 0.8333, 0.4096], ["Si", 0.0, 0.3333, 0.4096], ["C", 1.0, 0.5, 0.3968], ["C", 0.1667, 0.8333, 0.3968], ["C", 0.0, 0.0, 0.3968], ["C", 0.1667, 0.3333, 0.3968], ["C", 0.3333, 0.6667, 0.3968], ["C", 0.3333, 0.1667, 0.3968], ["C", 0.5, 0.5, 0.3968], ["C", 0.6667, 0.8333, 0.3968], ["C", 0.5, 1.0, 0.3968], ["C", 0.6667, 0.3333, 0.3968], ["C", 0.8333, 0.6667, 0.3968], ["C", 0.8333, 0.1667, 0.3968], ["Si", 1.0, 0.5, 0.3577], ["Si", 0.1667, 0.8333, 0.3577], ["Si", 0.0, 0.0, 0.3577], ["Si", 0.1667, 0.3333, 0.3577], ["Si", 0.3333, 0.6667, 0.3577], ["Si", 0.3333, 0.1667, 0.3577], ["Si", 0.5, 0.5, 0.3577], ["Si", 0.6667, 0.8333, 0.3577], ["Si", 0.5, 1.0, 0.3577], ["Si", 0.6667, 0.3333, 0.3577], ["Si", 0.8333, 0.6667, 0.3577], ["Si", 0.8333, 0.1667, 0.3577], ["C", 0.1667, 0.6667, 0.3447], ["C", 0.3333, 0.0, 0.3447], ["C", 0.1667, 0.1667, 0.3447], ["C", 0.3333, 0.5, 0.3447], ["C", 0.5, 0.8333, 0.3447], ["C", 0.5, 0.3333, 0.3447], ["C", 0.6667, 0.6667, 0.3447], ["C", 0.8333, 0.0, 0.3447], ["C", 0.6667, 0.1667, 0.3447], ["C", 0.8333, 0.5, 0.3447], ["C", 0.0, 0.8333, 0.3447], ["C", 0.0, 0.3333, 0.3447], ["H", 0.1667, 0.6667, 0.3226], ["H", 0.3333, 0.0, 0.3226], ["H", 0.1667, 0.1667, 0.3226], ["H", 0.3333, 0.5, 0.3226], ["H", 0.5, 0.8333, 0.3226], ["H", 0.5, 0.3333, 0.3226], ["H", 0.6667, 0.6667, 0.3226], ["H", 0.8333, 0.0, 0.3226], ["H", 0.6667, 0.1667, 0.3226], ["H", 0.8333, 0.5, 0.3226], ["H", 0.0, 0.8333, 0.3226], ["H", 0.0, 0.3333, 0.3226], ["Si", 0.9967, 0.5021, 0.9983], ["Si", 0.1713, 0.8334, 0.9999], ["Si", 0.9938, 0.9929, 0.9999], ["Si", 0.1671, 0.3299, 0.9982], ["Si", 0.3327, 0.6664, 0.0015], ["Si", 0.3313, 0.1652, 0.0022], ["Si", 0.4993, 0.4999, 0.0022], ["Si", 0.6685, 0.8342, 0.9996], ["Si", 0.5027, 0.0013, 0.0018], ["Si", 0.6624, 0.3338, 0.0007], ["Si", 0.8348, 0.671, 0.9999], ["Si", 0.8363, 0.1708, 0.9977], ["C", 0.1657, 0.6661, 0.013], ["C", 0.3344, 0.0001, 0.0135], ["C", 0.1625, 0.1622, 0.0126], ["C", 0.3319, 0.4992, 0.0128], ["C", 0.5017, 0.8332, 0.0134], ["C", 0.4976, 0.3325, 0.0146], ["C", 0.667, 0.668, 0.0131], ["C", 0.832, 0.0013, 0.0126], ["C", 0.6682, 0.1695, 0.0123], ["C", 0.8299, 0.5006, 0.0122], ["C", 0.0036, 0.832, 0.013], ["C", 0.0022, 0.3362, 0.0116], ["Si", 0.1659, 0.6661, 0.052], ["Si", 0.3331, 0.9998, 0.0525], ["Si", 0.1651, 0.1658, 0.0518], ["Si", 0.3324, 0.4996, 0.0521], ["Si", 0.5009, 0.8333, 0.0523], ["Si", 0.4999, 0.3332, 0.0529], ["Si", 0.667, 0.6673, 0.0522], ["Si", 0.8331, 0.0007, 0.0516], ["Si", 0.6675, 0.1675, 0.0518], ["Si", 0.8328, 0.5001, 0.0517], ["Si", 0.001, 0.833, 0.052], ["Si", 0.0005, 0.3338, 0.051], ["C", 0.1667, 0.5, 0.0648], ["C", 0.3333, 0.8333, 0.0648], ["C", 0.1667, 1.0, 0.0648], ["C", 0.3333, 0.3333, 0.0648], ["C", 0.5, 0.6667, 0.0648], ["C", 0.5, 0.1667, 0.0648], ["C", 0.6667, 0.5, 0.0648], ["C", 0.8333, 0.8333, 0.0648], ["C", 0.6667, 1.0, 0.0648], ["C", 0.8333, 0.3333, 0.0648], ["C", 0.0, 0.6667, 0.0648], ["C", 0.0, 0.1667, 0.0648], ["Si", 0.1667, 0.5, 0.1039], ["Si", 0.3333, 0.8333, 0.1039], ["Si", 0.1667, 1.0, 0.1039], ["Si", 0.3333, 0.3333, 0.1039], ["Si", 0.5, 0.6667, 0.1039], ["Si", 0.5, 0.1667, 0.1039], ["Si", 0.6667, 0.5, 0.1039], ["Si", 0.8333, 0.8333, 0.1039], ["Si", 0.6667, 1.0, 0.1039], ["Si", 0.8333, 0.3333, 0.1039], ["Si", 0.0, 0.6667, 0.1039], ["Si", 0.0, 0.1667, 0.1039], ["C", 0.1667, 0.6667, 0.1169], ["C", 0.3333, 0.0, 0.1169], ["C", 0.1667, 0.1667, 0.1169], ["C", 0.3333, 0.5, 0.1169], ["C", 0.5, 0.8333, 0.1169], ["C", 0.5, 0.3333, 0.1169], ["C", 0.6667, 0.6667, 0.1169], ["C", 0.8333, 0.0, 0.1169], ["C", 0.6667, 0.1667, 0.1169], ["C", 0.8333, 0.5, 0.1169], ["C", 0.0, 0.8333, 0.1169], ["C", 0.0, 0.3333, 0.1169], ["Si", 0.1667, 0.6667, 0.1559], ["Si", 0.3333, 0.0, 0.1559], ["Si", 0.1667, 0.1667, 0.1559], ["Si", 0.3333, 0.5, 0.1559], ["Si", 0.5, 0.8333, 0.1559], ["Si", 0.5, 0.3333, 0.1559], ["Si", 0.6667, 0.6667, 0.1559], ["Si", 0.8333, 0.0, 0.1559], ["Si", 0.6667, 0.1667, 0.1559], ["Si", 0.8333, 0.5, 0.1559], ["Si", 0.0, 0.8333, 0.1559], ["Si", 0.0, 0.3333, 0.1559], ["C", 1.0, 0.5, 0.1688], ["C", 0.1667, 0.8333, 0.1688], ["C", 0.0, 0.0, 0.1688], ["C", 0.1667, 0.3333, 0.1688], ["C", 0.3333, 0.6667, 0.1688], ["C", 0.3333, 0.1667, 0.1688], ["C", 0.5, 0.5, 0.1688], ["C", 0.6667, 0.8333, 0.1688], ["C", 0.5, 1.0, 0.1688], ["C", 0.6667, 0.3333, 0.1688], ["C", 0.8333, 0.6667, 0.1688], ["C", 0.8333, 0.1667, 0.1688], ["Si", 1.0, 0.5, 0.2078], ["Si", 0.1667, 0.8333, 0.2078], ["Si", 0.0, 0.0, 0.2078], ["Si", 0.1667, 0.3333, 0.2078], ["Si", 0.3333, 0.6667, 0.2078], ["Si", 0.3333, 0.1667, 0.2078], ["Si", 0.5, 0.5, 0.2078], ["Si", 0.6667, 0.8333, 0.2078], ["Si", 0.5, 1.0, 0.2078], ["Si", 0.6667, 0.3333, 0.2078], ["Si", 0.8333, 0.6667, 0.2078], ["Si", 0.8333, 0.1667, 0.2078], ["C", 0.1667, 0.6667, 0.2209], ["C", 0.3333, 0.0, 0.2209], ["C", 0.1667, 0.1667, 0.2209], ["C", 0.3333, 0.5, 0.2209], ["C", 0.5, 0.8333, 0.2209], ["C", 0.5, 0.3333, 0.2209], ["C", 0.6667, 0.6667, 0.2209], ["C", 0.8333, 0.0, 0.2209], ["C", 0.6667, 0.1667, 0.2209], ["C", 0.8333, 0.5, 0.2209], ["C", 0.0, 0.8333, 0.2209], ["C", 0.0, 0.3333, 0.2209], ["H", 0.1667, 0.6667, 0.2429], ["H", 0.3333, 0.0, 0.2429], ["H", 0.1667, 0.1667, 0.2429], ["H", 0.3333, 0.5, 0.2429], ["H", 0.5, 0.8333, 0.2429], ["H", 0.5, 0.3333, 0.2429], ["H", 0.6667, 0.6667, 0.2429], ["H", 0.8333, 0.0, 0.2429], ["H", 0.6667, 0.1667, 0.2429], ["H", 0.8333, 0.5, 0.2429], ["H", 0.0, 0.8333, 0.2429], ["H", 0.0, 0.3333, 0.2429], ["Sr", 0.1389, 0.1022, 0.9306], ["Sr", 0.4415, 0.602, 0.9251], ["O", 0.6896, 0.3574, 0.5969], ["O", 0.6288, 0.1789, 0.7289], ["Sr", 0.0503, 0.3867, 0.9355], ["O", 0.5245, 0.5187, 0.6015], ["O", 0.624, 0.7493, 0.856], ["O", 0.1987, 0.2245, 0.88], ["Sr", 0.7975, 0.5056, 0.9305], ["Sr", 0.3357, 0.4741, 0.6323], ["Sr", 0.8442, 0.7842, 0.879], ["O", 0.1327, 0.1004, 0.777], ["Sr", 0.5307, 0.9768, 0.6911], ["Si", 0.26, 0.5849, 0.8043], ["Sr", 0.3315, 0.2415, 0.6897], ["O", 0.9707, 0.9622, 0.9669], ["O", 0.559, 0.4674, 0.6839], ["O", 0.8689, 0.362, 0.7594], ["Sr", 0.7037, 0.956, 0.6249], ["O", 0.2024, 0.4128, 0.8014], ["O", 0.3462, 0.1759, 0.6011], ["O", 0.676, 0.8275, 0.9651], ["O", 0.9892, 0.0059, 0.8496], ["O", 0.7304, 0.4099, 0.8825], ["Si", 0.1482, 0.5828, 0.6924], ["O", 0.8646, 0.9456, 0.9218], ["O", 0.2198, 0.5331, 0.8995], ["O", 0.9364, 0.6099, 0.8028], ["Sr", 0.6276, 0.9821, 0.8401], ["O", 0.4923, 0.9829, 0.9678], ["Sr", 0.6888, 0.0437, 0.9261], ["O", 0.1714, 0.8523, 0.8136], ["Sr", 0.3308, 0.2783, 0.8036], ["O", 0.9765, 0.4994, 0.5994], ["O", 0.1565, 0.5979, 0.83], ["O", 0.9455, 0.8557, 0.7531], ["O", 0.5058, 0.9888, 0.6017], ["O", 0.4927, 0.4787, 0.9682], ["O", 0.396, 0.8418, 0.9229], ["Sr", 0.9346, 0.0842, 0.6882], ["O", 0.7478, 0.1471, 0.6633], ["Sr", 0.4545, 0.6366, 0.7005], ["Si", 0.5691, 0.6569, 0.8271], ["Si", 0.3225, 0.9888, 0.8268], ["O", 0.1497, 0.5381, 0.6604], ["O", 0.5426, 0.7688, 0.6581], ["O", 0.1242, 0.1044, 0.7227], ["Sr", 0.7318, 0.8897, 0.7584], ["O", 0.7146, 0.6795, 0.9236], ["O", 0.334, 0.6565, 0.6007], ["Sr", 0.7174, 0.6638, 0.6496], ["Sr", 0.1288, 0.0375, 0.6297], ["O", 0.4232, 0.6677, 0.8177], ["O", 0.2768, 0.7543, 0.6938], ["Si", 0.4811, 0.3305, 0.9549], ["O", 0.9349, 0.9671, 0.5992], ["O", 0.688, 0.0977, 0.7785], ["O", 0.244, 0.6632, 0.7776], ["Sr", 0.9513, 0.8759, 0.8054], ["Sr", 0.1158, 0.8618, 0.6928], ["Si", 0.3522, 0.8382, 0.954], ["Sr", 0.532, 0.1858, 0.6306], ["O", 0.4676, 0.3413, 0.9227], ["O", 0.2726, 0.0961, 0.8438], ["O", 0.1314, 0.9546, 0.8906], ["O", 0.2115, 0.9321, 0.744], ["O", 0.6139, 0.1205, 0.8818], ["Sr", 0.422, 0.9296, 0.7608], ["Sr", 0.4782, 0.3126, 0.8737], ["O", 0.8078, 0.4778, 0.6432], ["O", 0.2076, 0.8415, 0.9656], ["O", 0.9299, 0.8777, 0.6669], ["O", 0.8332, 0.645, 0.5995], ["O", 0.8795, 0.2861, 0.8997], ["Sr", 0.7515, 0.3423, 0.8038], ["O", 0.0061, 0.6972, 0.8557], ["O", 0.9848, 0.5157, 0.9655], ["O", 0.835, 0.693, 0.9663], ["Si", 0.0607, 0.6808, 0.826], ["O", 0.8195, 0.271, 0.8457], ["Sr", 0.7525, 0.3851, 0.6905], ["O", 0.1871, 0.4874, 0.714], ["Si", 0.8306, 0.4986, 0.6107], ["O", 0.5424, 0.8358, 0.7308], ["O", 0.1623, 0.842, 0.6019], ["O", 0.3476, 0.1802, 0.9677], ["Si", 0.7603, 0.2757, 0.877], ["O", 0.3835, 0.9166, 0.8474], ["Si", 0.1066, 0.0014, 0.749], ["Sr", 0.9815, 0.3202, 0.6351], ["O", 0.8234, 0.1715, 0.599], ["O", 0.5235, 0.4852, 0.8307], ["Si", 0.8074, 0.8183, 0.9461], ["O", 0.6901, 0.7528, 0.8037], ["O", 0.8574, 0.1333, 0.7355], ["O", 0.1538, 0.3262, 0.6006], ["O", 0.4364, 0.1022, 0.8049], ["Si", 0.1383, 0.0642, 0.8666], ["Sr", 0.0897, 0.3692, 0.8622], ["Sr", 0.0298, 0.643, 0.7538], ["O", 0.3398, 0.6866, 0.9672], ["Si", 0.7565, 0.1927, 0.7493], ["O", 0.6318, 0.3343, 0.9662], ["Sr", 0.2315, 0.7641, 0.8839], ["Sr", 0.0925, 0.3187, 0.7516], ["O", 0.8342, 0.1783, 0.9647], ["Sr", 0.2947, 0.7836, 0.6351], ["O", 0.1502, 0.236, 0.6608], ["O", 0.1809, 0.3222, 0.9652], ["O", 0.9989, 0.5812, 0.703], ["O", 0.3465, 0.0451, 0.6668]]}, "structure_after_r2scan": {"lattice_angstrom": [[9.228, 5.328, 0.0], [-9.228, 5.328, 0.0], [0.0, 0.0, 48.457]], "sites_fractional": [["Si", 0.0004, 0.4997, 0.5644], ["Si", 0.1667, 0.8351, 0.5681], ["Si", 0.9873, 0.993, 0.5669], ["Si", 0.1642, 0.33, 0.5671], ["Si", 0.3314, 0.6597, 0.5671], ["Si", 0.3342, 0.1668, 0.5676], ["Si", 0.5016, 0.5003, 0.5679], ["Si", 0.6658, 0.8327, 0.557], ["Si", 0.4989, 0.9983, 0.5674], ["Si", 0.6666, 0.3345, 0.5629], ["Si", 0.8366, 0.6669, 0.565], ["Si", 0.8309, 0.1706, 0.5658], ["C", 0.1676, 0.6674, 0.5537], ["C", 0.3337, 0.9994, 0.5538], ["C", 0.162, 0.1612, 0.5544], ["C", 0.3336, 0.4966, 0.5533], ["C", 0.4969, 0.8306, 0.553], ["C", 0.4991, 0.3343, 0.5529], ["C", 0.6687, 0.6661, 0.5528], ["C", 0.83, 0.0027, 0.5515], ["C", 0.663, 0.1652, 0.5525], ["C", 0.8345, 0.5012, 0.5511], ["C", 0.9996, 0.8331, 0.5532], ["C", 0.9997, 0.3335, 0.5526], ["Si", 0.1668, 0.6666, 0.5144], ["Si", 0.3334, 0.0003, 0.5147], ["Si", 0.1661, 0.1652, 0.5149], ["Si", 0.3328, 0.4985, 0.5145], ["Si", 0.4985, 0.833, 0.5132], ["Si", 0.4984, 0.3329, 0.514], ["Si", 0.6669, 0.6656, 0.513], ["Si", 0.8337, 0.0015, 0.5126], ["Si", 0.6653, 0.1661, 0.5137], ["Si", 0.8343, 0.5006, 0.5129], ["Si", 0.001, 0.8336, 0.5142], ["Si", 0.0002, 0.3337, 0.5139], ["C", 0.1667, 0.5, 0.5007], ["C", 0.3333, 0.8333, 0.5007], ["C", 0.1667, 1.0, 0.5007], ["C", 0.3333, 0.3333, 0.5007], ["C", 0.5, 0.6667, 0.5007], ["C", 0.5, 0.1667, 0.5007], ["C", 0.6667, 0.5, 0.5007], ["C", 0.8333, 0.8333, 0.5007], ["C", 0.6667, 1.0, 0.5007], ["C", 0.8333, 0.3333, 0.5007], ["C", 0.0, 0.6667, 0.5007], ["C", 0.0, 0.1667, 0.5007], ["Si", 0.1667, 0.5, 0.4616], ["Si", 0.3333, 0.8333, 0.4616], ["Si", 0.1667, 1.0, 0.4616], ["Si", 0.3333, 0.3333, 0.4616], ["Si", 0.5, 0.6667, 0.4616], ["Si", 0.5, 0.1667, 0.4616], ["Si", 0.6667, 0.5, 0.4616], ["Si", 0.8333, 0.8333, 0.4616], ["Si", 0.6667, 1.0, 0.4616], ["Si", 0.8333, 0.3333, 0.4616], ["Si", 0.0, 0.6667, 0.4616], ["Si", 0.0, 0.1667, 0.4616], ["C", 0.1667, 0.6667, 0.4486], ["C", 0.3333, 0.0, 0.4486], ["C", 0.1667, 0.1667, 0.4486], ["C", 0.3333, 0.5, 0.4486], ["C", 0.5, 0.8333, 0.4486], ["C", 0.5, 0.3333, 0.4486], ["C", 0.6667, 0.6667, 0.4486], ["C", 0.8333, 0.0, 0.4486], ["C", 0.6667, 0.1667, 0.4486], ["C", 0.8333, 0.5, 0.4486], ["C", 0.0, 0.8333, 0.4486], ["C", 0.0, 0.3333, 0.4486], ["Si", 0.1667, 0.6667, 0.4096], ["Si", 0.3333, 0.0, 0.4096], ["Si", 0.1667, 0.1667, 0.4096], ["Si", 0.3333, 0.5, 0.4096], ["Si", 0.5, 0.8333, 0.4096], ["Si", 0.5, 0.3333, 0.4096], ["Si", 0.6667, 0.6667, 0.4096], ["Si", 0.8333, 0.0, 0.4096], ["Si", 0.6667, 0.1667, 0.4096], ["Si", 0.8333, 0.5, 0.4096], ["Si", 0.0, 0.8333, 0.4096], ["Si", 0.0, 0.3333, 0.4096], ["C", 1.0, 0.5, 0.3968], ["C", 0.1667, 0.8333, 0.3968], ["C", 0.0, 0.0, 0.3968], ["C", 0.1667, 0.3333, 0.3968], ["C", 0.3333, 0.6667, 0.3968], ["C", 0.3333, 0.1667, 0.3968], ["C", 0.5, 0.5, 0.3968], ["C", 0.6667, 0.8333, 0.3968], ["C", 0.5, 1.0, 0.3968], ["C", 0.6667, 0.3333, 0.3968], ["C", 0.8333, 0.6667, 0.3968], ["C", 0.8333, 0.1667, 0.3968], ["Si", 1.0, 0.5, 0.3577], ["Si", 0.1667, 0.8333, 0.3577], ["Si", 0.0, 0.0, 0.3577], ["Si", 0.1667, 0.3333, 0.3577], ["Si", 0.3333, 0.6667, 0.3577], ["Si", 0.3333, 0.1667, 0.3577], ["Si", 0.5, 0.5, 0.3577], ["Si", 0.6667, 0.8333, 0.3577], ["Si", 0.5, 1.0, 0.3577], ["Si", 0.6667, 0.3333, 0.3577], ["Si", 0.8333, 0.6667, 0.3577], ["Si", 0.8333, 0.1667, 0.3577], ["C", 0.1667, 0.6667, 0.3447], ["C", 0.3333, 0.0, 0.3447], ["C", 0.1667, 0.1667, 0.3447], ["C", 0.3333, 0.5, 0.3447], ["C", 0.5, 0.8333, 0.3447], ["C", 0.5, 0.3333, 0.3447], ["C", 0.6667, 0.6667, 0.3447], ["C", 0.8333, 0.0, 0.3447], ["C", 0.6667, 0.1667, 0.3447], ["C", 0.8333, 0.5, 0.3447], ["C", 0.0, 0.8333, 0.3447], ["C", 0.0, 0.3333, 0.3447], ["H", 0.1667, 0.6667, 0.3226], ["H", 0.3333, 0.0, 0.3226], ["H", 0.1667, 0.1667, 0.3226], ["H", 0.3333, 0.5, 0.3226], ["H", 0.5, 0.8333, 0.3226], ["H", 0.5, 0.3333, 0.3226], ["H", 0.6667, 0.6667, 0.3226], ["H", 0.8333, 0.0, 0.3226], ["H", 0.6667, 0.1667, 0.3226], ["H", 0.8333, 0.5, 0.3226], ["H", 0.0, 0.8333, 0.3226], ["H", 0.0, 0.3333, 0.3226], ["Si", 0.9977, 0.503, 0.9983], ["Si", 0.1721, 0.8332, 0.9996], ["Si", 0.995, 0.9932, 0.9997], ["Si", 0.1681, 0.3301, 0.9979], ["Si", 0.3337, 0.6664, 0.0013], ["Si", 0.3324, 0.1653, 0.0018], ["Si", 0.5002, 0.4999, 0.0019], ["Si", 0.6689, 0.8343, 0.9995], ["Si", 0.5033, 0.0011, 0.0016], ["Si", 0.6636, 0.3333, 0.0009], ["Si", 0.8356, 0.6715, 0.9999], ["Si", 0.837, 0.1709, 0.9975], ["C", 0.1667, 0.6662, 0.0128], ["C", 0.3352, 0.0004, 0.0133], ["C", 0.1638, 0.1624, 0.0122], ["C", 0.333, 0.4993, 0.0125], ["C", 0.5024, 0.8332, 0.0132], ["C", 0.4984, 0.3325, 0.0144], ["C", 0.6673, 0.6679, 0.013], ["C", 0.833, 0.0014, 0.0124], ["C", 0.6689, 0.1689, 0.0123], ["C", 0.8308, 0.501, 0.0122], ["C", 0.0048, 0.8326, 0.0128], ["C", 0.003, 0.3364, 0.0114], ["Si", 0.166, 0.6661, 0.0518], ["Si", 0.3331, 0.9998, 0.0523], ["Si", 0.1652, 0.1655, 0.0517], ["Si", 0.3325, 0.4997, 0.0519], ["Si", 0.501, 0.8332, 0.0522], ["Si", 0.4998, 0.3331, 0.0528], ["Si", 0.6668, 0.6671, 0.052], ["Si", 0.8332, 0.0006, 0.0515], ["Si", 0.6675, 0.1672, 0.0518], ["Si", 0.8328, 0.5002, 0.0517], ["Si", 0.0014, 0.8331, 0.0519], ["Si", 0.0007, 0.3339, 0.0509], ["C", 0.1667, 0.5, 0.0648], ["C", 0.3333, 0.8333, 0.0648], ["C", 0.1667, 1.0, 0.0648], ["C", 0.3333, 0.3333, 0.0648], ["C", 0.5, 0.6667, 0.0648], ["C", 0.5, 0.1667, 0.0648], ["C", 0.6667, 0.5, 0.0648], ["C", 0.8333, 0.8333, 0.0648], ["C", 0.6667, 1.0, 0.0648], ["C", 0.8333, 0.3333, 0.0648], ["C", 0.0, 0.6667, 0.0648], ["C", 0.0, 0.1667, 0.0648], ["Si", 0.1667, 0.5, 0.1039], ["Si", 0.3333, 0.8333, 0.1039], ["Si", 0.1667, 1.0, 0.1039], ["Si", 0.3333, 0.3333, 0.1039], ["Si", 0.5, 0.6667, 0.1039], ["Si", 0.5, 0.1667, 0.1039], ["Si", 0.6667, 0.5, 0.1039], ["Si", 0.8333, 0.8333, 0.1039], ["Si", 0.6667, 1.0, 0.1039], ["Si", 0.8333, 0.3333, 0.1039], ["Si", 0.0, 0.6667, 0.1039], ["Si", 0.0, 0.1667, 0.1039], ["C", 0.1667, 0.6667, 0.1169], ["C", 0.3333, 0.0, 0.1169], ["C", 0.1667, 0.1667, 0.1169], ["C", 0.3333, 0.5, 0.1169], ["C", 0.5, 0.8333, 0.1169], ["C", 0.5, 0.3333, 0.1169], ["C", 0.6667, 0.6667, 0.1169], ["C", 0.8333, 0.0, 0.1169], ["C", 0.6667, 0.1667, 0.1169], ["C", 0.8333, 0.5, 0.1169], ["C", 0.0, 0.8333, 0.1169], ["C", 0.0, 0.3333, 0.1169], ["Si", 0.1667, 0.6667, 0.1559], ["Si", 0.3333, 0.0, 0.1559], ["Si", 0.1667, 0.1667, 0.1559], ["Si", 0.3333, 0.5, 0.1559], ["Si", 0.5, 0.8333, 0.1559], ["Si", 0.5, 0.3333, 0.1559], ["Si", 0.6667, 0.6667, 0.1559], ["Si", 0.8333, 0.0, 0.1559], ["Si", 0.6667, 0.1667, 0.1559], ["Si", 0.8333, 0.5, 0.1559], ["Si", 0.0, 0.8333, 0.1559], ["Si", 0.0, 0.3333, 0.1559], ["C", 1.0, 0.5, 0.1688], ["C", 0.1667, 0.8333, 0.1688], ["C", 0.0, 0.0, 0.1688], ["C", 0.1667, 0.3333, 0.1688], ["C", 0.3333, 0.6667, 0.1688], ["C", 0.3333, 0.1667, 0.1688], ["C", 0.5, 0.5, 0.1688], ["C", 0.6667, 0.8333, 0.1688], ["C", 0.5, 1.0, 0.1688], ["C", 0.6667, 0.3333, 0.1688], ["C", 0.8333, 0.6667, 0.1688], ["C", 0.8333, 0.1667, 0.1688], ["Si", 1.0, 0.5, 0.2078], ["Si", 0.1667, 0.8333, 0.2078], ["Si", 0.0, 0.0, 0.2078], ["Si", 0.1667, 0.3333, 0.2078], ["Si", 0.3333, 0.6667, 0.2078], ["Si", 0.3333, 0.1667, 0.2078], ["Si", 0.5, 0.5, 0.2078], ["Si", 0.6667, 0.8333, 0.2078], ["Si", 0.5, 1.0, 0.2078], ["Si", 0.6667, 0.3333, 0.2078], ["Si", 0.8333, 0.6667, 0.2078], ["Si", 0.8333, 0.1667, 0.2078], ["C", 0.1667, 0.6667, 0.2209], ["C", 0.3333, 0.0, 0.2209], ["C", 0.1667, 0.1667, 0.2209], ["C", 0.3333, 0.5, 0.2209], ["C", 0.5, 0.8333, 0.2209], ["C", 0.5, 0.3333, 0.2209], ["C", 0.6667, 0.6667, 0.2209], ["C", 0.8333, 0.0, 0.2209], ["C", 0.6667, 0.1667, 0.2209], ["C", 0.8333, 0.5, 0.2209], ["C", 0.0, 0.8333, 0.2209], ["C", 0.0, 0.3333, 0.2209], ["H", 0.1667, 0.6667, 0.2429], ["H", 0.3333, 0.0, 0.2429], ["H", 0.1667, 0.1667, 0.2429], ["H", 0.3333, 0.5, 0.2429], ["H", 0.5, 0.8333, 0.2429], ["H", 0.5, 0.3333, 0.2429], ["H", 0.6667, 0.6667, 0.2429], ["H", 0.8333, 0.0, 0.2429], ["H", 0.6667, 0.1667, 0.2429], ["H", 0.8333, 0.5, 0.2429], ["H", 0.0, 0.8333, 0.2429], ["H", 0.0, 0.3333, 0.2429], ["Sr", 0.1402, 0.1055, 0.9308], ["Sr", 0.4494, 0.6033, 0.9245], ["O", 0.6908, 0.3558, 0.5968], ["O", 0.643, 0.1732, 0.7287], ["Sr", 0.0536, 0.3903, 0.9357], ["O", 0.5262, 0.5183, 0.6007], ["O", 0.6257, 0.7423, 0.8573], ["O", 0.2232, 0.2237, 0.879], ["Sr", 0.8013, 0.5102, 0.9319], ["Sr", 0.3403, 0.4745, 0.6314], ["Sr", 0.8526, 0.7843, 0.8793], ["O", 0.1555, 0.0978, 0.7766], ["Sr", 0.5376, 0.9691, 0.6912], ["Si", 0.2722, 0.5728, 0.8044], ["Sr", 0.3319, 0.2352, 0.6886], ["O", 0.9723, 0.963, 0.9665], ["O", 0.5622, 0.4595, 0.6832], ["O", 0.8804, 0.3557, 0.7594], ["Sr", 0.7032, 0.9538, 0.6242], ["O", 0.2114, 0.3998, 0.8032], ["O", 0.3474, 0.1741, 0.6009], ["O", 0.6775, 0.8291, 0.9648], ["O", 0.002, 0.0092, 0.8503], ["O", 0.7613, 0.4168, 0.8839], ["Si", 0.1581, 0.5748, 0.6921], ["O", 0.8677, 0.948, 0.9216], ["O", 0.2246, 0.53, 0.8991], ["O", 0.956, 0.6052, 0.8016], ["Sr", 0.6481, 0.9813, 0.841], ["O", 0.4933, 0.9825, 0.9674], ["Sr", 0.6927, 0.0432, 0.9268], ["O", 0.2009, 0.8475, 0.8102], ["Sr", 0.3429, 0.2703, 0.8061], ["O", 0.9778, 0.4969, 0.599], ["O", 0.1736, 0.5946, 0.8299], ["O", 0.9603, 0.8503, 0.7546], ["O", 0.5063, 0.9874, 0.6011], ["O", 0.4957, 0.4786, 0.9676], ["O", 0.3976, 0.8418, 0.9226], ["Sr", 0.9395, 0.0753, 0.6882], ["O", 0.7507, 0.1412, 0.663], ["Sr", 0.466, 0.6316, 0.7006], ["Si", 0.5835, 0.653, 0.8279], ["Si", 0.3413, 0.9821, 0.8268], ["O", 0.157, 0.5351, 0.6597], ["O", 0.5535, 0.7654, 0.6584], ["O", 0.1324, 0.0904, 0.7222], ["Sr", 0.7473, 0.886, 0.7596], ["O", 0.7214, 0.6844, 0.9233], ["O", 0.3395, 0.6586, 0.6001], ["Sr", 0.7243, 0.661, 0.6496], ["Sr", 0.1302, 0.0279, 0.6292], ["O", 0.4397, 0.6591, 0.8154], ["O", 0.2871, 0.7456, 0.6944], ["Si", 0.486, 0.3305, 0.9548], ["O", 0.9368, 0.9666, 0.5989], ["O", 0.6997, 0.09, 0.7783], ["O", 0.2523, 0.6405, 0.7764], ["Sr", 0.973, 0.8737, 0.8067], ["Sr", 0.1255, 0.8551, 0.6929], ["Si", 0.3536, 0.8377, 0.9538], ["Sr", 0.5329, 0.1823, 0.63], ["O", 0.4821, 0.3436, 0.9225], ["O", 0.2777, 0.0763, 0.8439], ["O", 0.1359, 0.9501, 0.8918], ["O", 0.224, 0.9217, 0.7435], ["O", 0.6226, 0.1307, 0.8816], ["Sr", 0.432, 0.9158, 0.7619], ["Sr", 0.4996, 0.2958, 0.8748], ["O", 0.8119, 0.4747, 0.643], ["O", 0.2087, 0.841, 0.9651], ["O", 0.9398, 0.8706, 0.6672], ["O", 0.8344, 0.6425, 0.5994], ["O", 0.8946, 0.2673, 0.8985], ["Sr", 0.7639, 0.3394, 0.8038], ["O", 0.0288, 0.7157, 0.8523], ["O", 0.9865, 0.5179, 0.9653], ["O", 0.8368, 0.6951, 0.9664], ["Si", 0.0827, 0.6809, 0.8241], ["O", 0.8338, 0.2691, 0.8457], ["Sr", 0.7603, 0.3767, 0.6901], ["O", 0.1972, 0.4754, 0.7126], ["Si", 0.8325, 0.4961, 0.6105], ["O", 0.5582, 0.8316, 0.7313], ["O", 0.1639, 0.8397, 0.6013], ["O", 0.3495, 0.1811, 0.9671], ["Si", 0.7804, 0.2766, 0.8773], ["O", 0.4007, 0.9072, 0.8472], ["Si", 0.1218, 0.9939, 0.7492], ["Sr", 0.985, 0.315, 0.6346], ["O", 0.8241, 0.1696, 0.5987], ["O", 0.5435, 0.4831, 0.8307], ["Si", 0.8119, 0.8222, 0.9464], ["O", 0.7125, 0.7566, 0.8063], ["O", 0.8716, 0.1281, 0.7358], ["O", 0.1571, 0.3293, 0.6001], ["O", 0.4588, 0.1047, 0.8067], ["Si", 0.1508, 0.0591, 0.8671], ["Sr", 0.104, 0.3597, 0.8619], ["Sr", 0.0436, 0.637, 0.7533], ["O", 0.3414, 0.6864, 0.9668], ["Si", 0.7691, 0.1862, 0.7494], ["O", 0.6349, 0.3329, 0.9663], ["Sr", 0.238, 0.7585, 0.8833], ["Sr", 0.1064, 0.316, 0.752], ["O", 0.837, 0.1803, 0.9644], ["Sr", 0.2951, 0.7823, 0.634], ["O", 0.1499, 0.2268, 0.66], ["O", 0.182, 0.3225, 0.9648], ["O", 0.0081, 0.5714, 0.7029], ["O", 0.3477, 0.0354, 0.6658]]}, "definitions": "The barrier for holes is the channel's valence edge less the insulator's, and that for electrons is the insulator's conduction edge less the channel's. By our own rule, the glass's valence edge passes over one filled level for every 20 anions, which in oxides usually puts it 0.2 to 0.7 eV under the highest, and with nitrogen can put it further. Its conduction edge passes over up to as many empty levels that are spread over fewer than ten atoms.", "run_times": ["r²SCAN and HSE06 on the channel's crystal (8 atoms): 8 s on 16 vCPUs (Intel Xeon).", "melt, quench and vibrations of the glass with PET-MAD, 6 runs (106 atoms): 1,825 to 1,887 s each on 4 vCPUs (AMD EPYC).", "r²SCAN relaxation of the glass in the DFT code, 6 runs (106 atoms): 138 to 912 s each on 16 vCPUs (AMD EPYC, Intel Xeon).", "levels of the glass in the DFT code, once with HSE06 and twice with dielectric-dependent PBE0, 6 runs (106 atoms): 237 to 476 s each on 16 vCPUs (AMD EPYC, Intel Xeon).", "melt and quench of the insulator on the channel with PET-MAD, 10 runs (279 atoms): 825 to 1,529 s each on 16 vCPUs (AMD EPYC, Intel Xeon).", "r²SCAN relaxation of the stack in the DFT code, 10 runs (375 atoms): 237 to 574 s each on 16 vCPUs (Intel Xeon)."]}